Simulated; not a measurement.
{"step": "cyclo[C(CH2)CCHCHCH]* → cyclo[C(CH)CCHCHCH]* + H*", "face": "Al₃Sc(111)", "about": "Part of a network of reactions for the thermal atomic layer deposition of Al3Sc on itself. The slab was cut from the crystal at rev-vdW-DF2's lattice (a = 4.094 Å), and is 7.3 Å thick, with its lowest 50% of atoms held and Al and Sc outermost. In rev-vdW-DF2 it had the lowest surface energy of 9 endings of 5 low-index faces that aren't polar, each in its smallest cell, at chemical potentials midway between those of the film's equilibria with its two neighbouring solids. In rev-vdW-DF2's tests of this slab with Cl, CO and an adatom, a finer k-mesh than the energies' moved an energy of adsorption by up to 0.03 eV (2.3%), a wider cell (where the site was the same) by 0.04 eV (2.8%), and more held layers by 0.11 eV (7.6%), where the percentages are of those energies' mean size.", "method": "Plane-wave PAW DFT in our DFT code. rev-vdW-DF2 made the structures and vibrations, from starts that learned potentials proposed, and r²SCAN+rVV10, optB88-vdW and RPBE are single points on those structures. optB88-vdW is close kin to rev-vdW-DF2, so their agreement shows little, and RPBE has no dispersion, so it binds large fragments too weakly. A star marks what is adsorbed. Each fragment is alone in its cell on a clean face, where a film that grows is crowded and rough. Energies are electronic, with no zero-point energy unless they say so. The slab is Al48Sc16, with its lowest 32 atoms held, in a cell of 1.16 nm² by 25 Å, with a dipole correction. Its k-mesh is 2×2 shifted for structures and 3×3 shifted for energies, which are extrapolated from a Gaussian smearing of 0.2 eV. Each energy had a search for lower electronic states. rev-vdW-DF2's also tested for a magnet, and the other methods have spin only where it found one. Wavenumbers are with the slab held still, so by the reduced mass the stretch of a bond to one of its atoms is too low, by up to about half where that atom is much the lighter. Reactants and products are each at their lowest found, and apart, from runs that aren't among those timed here. Atoms count as bonded within 1.22 times the sum of their covalent radii plus 0.1 Å, and hollows of different stacking aren't told apart.", "search": "The learned potential PET-MAD began 18 scans and 40 guesses with the bonds half made, and refined the lowest, which it also tried at 24 other places. Another learned potential climbed from 32 copies of the lowest tops. DFT tried 4 of the lowest paths, and a lower one may exist. Moves between sites and conformers are taken to be faster than the step. One calculator jumped between all these structures, which is the likely cause of any warning on its trajectory's energy.", "known_errors": ["Against 15 barriers of small molecules on Ru, Rh, Ir and NiAl, derived from measurements (three are those of functionals that match molecular beams, one of them RPBE), the mean absolute error was 0.41 eV (46% of the mean size) in rev-vdW-DF2, 0.50 (55%) in r²SCAN+rVV10, 0.35 (39%) in optB88-vdW and 0.16 (18%) in RPBE. On average rev-vdW-DF2 put the 7 from the gas 0.56 eV (77%) too low, the 5 splittings on the surface 0.29 eV (31%) too low and the 3 recombinations 0.28 eV (22%) too high. In rev-vdW-DF2, 29 differences between them of over 0.2 eV (0.87 on average) were 58% off, and 86% had the right sign. So rev-vdW-DF2 missed our pass mark (0.2 eV and 25%, with differences under 50% off and 85% right in sign). RPBE met it. Trends between faces are barely tested. No measured case had a halogen, a precursor or a large ligand, or was on Mo or a silicide.", "A random 162 steps were searched again on PET-MAD alone, about three times as hard and from another seed. In rev-vdW-DF2 its top was over 0.1 eV lower (about 14% of a typical barrier) in 24, and that much higher in 11. Only 10 of the lower ones were converged saddles that lead to the products, and those were at most 0.5 eV lower.", "As a test of the program alone, VASP made r²SCAN+rVV10 single points on the same structures for 1099 steps of smaller fragments without spin. Its barriers differed from our DFT code's by a mean 0.004 eV (0.6% of their mean size), and by at most 0.03."], "outcome": "The top is a saddle that was converged on DFT's forces, with a negative curvature along its mode. DFT relaxations from its two sides gave the structures before and after it. Those could stop at 0.05 eV/Å, so either may be a shelf and no true minimum.", "top_above_the_reactants_eV": {"rev-vdW-DF2": 1.08, "r²SCAN+rVV10": 1.1, "optB88-vdW": 1.06, "RPBE": 1.03, "range": "0.07 eV, 7% of their mean size (0.04 eV without RPBE)"}, "reaction_energy_eV": {"rev-vdW-DF2": 0.09, "r²SCAN+rVV10": 0.04, "optB88-vdW": 0.04, "RPBE": 0.12, "range": "0.08 eV, of values near zero (0.05 eV without RPBE)", "signs": "agree"}, "rates": {"about": "By transition-state theory, at kT/h over the highest in free energy of the top and the two sides, with no tunnelling, diffusion or count of equivalent paths. Where two fragments meet, a constant is per site, and is to be multiplied by both coverages. The adsorbate's atoms vibrate harmonically on a rigid slab, with imaginary modes and those under 50 cm⁻¹ raised to that, which understates the entropy of what is loosely bound.", "°C": [200, 300, 400], "forward": {"rev-vdW-DF2_zero_point_change_to_the_top_eV": -0.17, "rev-vdW-DF2_prefactor_over_the_top_at_300_°C_per_s": "1.3e+13", "log10_rate_constant_per_s": {"rev-vdW-DF2": [3.3, 5.1, 6.3], "r²SCAN+rVV10": [3.1, 4.9, 6.2], "optB88-vdW": [3.6, 5.3, 6.5], "RPBE": [3.8, 5.5, 6.7], "range": [0.7, 0.6, 0.5], "range_without_RPBE": [0.5, 0.4, 0.3]}}, "backward": {"rev-vdW-DF2_zero_point_change_to_the_top_eV": 0.0, "rev-vdW-DF2_prefactor_over_the_top_at_300_°C_per_s": "7.8e+12", "log10_rate_constant_per_s": {"rev-vdW-DF2": [2.3, 4.2, 5.5], "r²SCAN+rVV10": [1.5, 3.5, 4.9], "optB88-vdW": [2.0, 3.9, 5.3], "RPBE": [3.1, 4.8, 6.1], "range": [1.6, 1.3, 1.2], "range_without_RPBE": [0.8, 0.7, 0.6]}}}, "in_rev-vdW-DF2": {"apart": {"cyclo[C(CH2)CCHCHCH]*": "C to 1 Al; C to 1 Sc (×3); C to 1 Al and 1 Sc (×2)", "cyclo[C(CH)CCHCHCH]*": "C to 2 Al and 1 Sc (×2); H to 1 Sc; C to 1 Al; C to 1 Sc", "H*": "H to 2 Al and 1 Sc"}, "along_the_path": {"before": {"eV_against_the_top_on_the_structures_mesh": -0.7, "parting_C1–H3_Å": 1.1, "bonded": "C to 1 Al and 1 Sc; C to 1 Sc; C to 2 Al and 1 Sc; C to 1 Al"}, "top": {"eV_against_the_top_on_the_structures_mesh": 0.0, "parting_C1–H3_Å": 1.67, "bonded": "C to 1 Al and 1 Sc; H to 1 Al and 1 Sc; C to 1 Sc; C to 2 Al and 1 Sc; C to 1 Al"}, "after": {"eV_against_the_top_on_the_structures_mesh": -0.41, "parting_C1–H3_Å": 2.5, "bonded": "C to 1 Al and 1 Sc; H to 2 Al and 1 Sc; C to 1 Sc; C to 2 Al and 1 Sc; C to 1 Al"}}, "at_the_top": {"bonds_to_the_slab_Å": {"C1–Al(s)": [2.07], "C1–Sc(s)": [2.34], "H3–Al(s)": [1.81], "H3–Sc(s)": [1.96], "C4–Sc(s)": [2.41], "C5–Al(s)": [1.99, 2.35], "C5–Sc(s)": [2.53], "C6–Al(s)": [2.26]}, "own_bonds_Å": {"C1–C4": 1.43, "C4–C5": 1.45, "C5–C6": 1.47, "C6–C8": 1.43, "C4–C10": 1.44, "C8–C10": 1.39}, "bader_charge_e": -2.75, "bader_charges_e": {"C1": -0.78, "C4": -0.11, "C5": -1.0, "C6": -0.35, "C8": -0.03, "C10": -0.06}, "work_function_eV": {"clean": 4.43, "with_it": 4.22}, "d_band_centre_of_the_bonded_atoms_when_clean_eV": 1.95, "largest_move_of_a_slab_atom_Å": 0.25, "wavenumbers_cm-1": "855i 88 123 196 221 243 291 345 539 568 639 648 681 755 798 815 874 957 1028 1044 1052 1068 1116 1233 1255 1283 1313 1393 1435 3000 3067 3105 3124", "structure_Å": "C1 0.00 0.00 1.61; H2 -0.34 0.75 2.34; H3 0.93 1.24 0.98; C4 0.95 -0.96 2.09; C5 1.19 -2.22 1.42; C6 2.22 -2.90 2.21; H7 2.32 -3.98 2.28; C8 2.61 -2.02 3.28; H9 3.34 -2.26 4.04; C10 1.87 -0.85 3.20; H11 1.94 0.00 3.87; Sc(s) 1.54 -0.25 -0.14; Al(s) -1.39 -0.33 0.11; Al(s) 0.13 2.35 -0.20; Al(s) 0.05 -2.97 -0.03; Al(s) 3.09 -2.74 0.13"}}, "run_times": ["a search for a fragment's poses with the learned potential PET-MAD (75 atoms): 875 s on 16 vCPUs (AMD EPYC).", "a search for a step's saddles with the learned potential PET-MAD (75 atoms): 588 s on 16 vCPUs (AMD EPYC).", "rev-vdW-DF2 search for a saddle and its ends in our DFT code, with the learned potential PET-MAD choosing the steps, 2 runs (75 atoms): 302 to 607 s each on 16 vCPUs (AMD EPYC).", "rev-vdW-DF2 relaxation of a slab in our DFT code (64 atoms): 17 s on 16 vCPUs (AMD EPYC).", "rev-vdW-DF2 single point on a slab in our DFT code, with a search for lower electronic states, 3 runs (64 to 75 atoms): 14 to 168 s each on 16 vCPUs (AMD EPYC).", "r²SCAN+rVV10 single point on a slab in our DFT code, with a search for lower electronic states, 2 runs (64 to 75 atoms): 59 to 143 s each on 16 vCPUs (AMD EPYC).", "optB88-vdW single point on a slab in our DFT code, with a search for lower electronic states, 2 runs (64 to 75 atoms): 23 to 38 s each on 16 vCPUs (AMD EPYC).", "RPBE single point on a slab in our DFT code, with a search for lower electronic states, 2 runs (64 to 75 atoms): 12 to 33 s each on 16 vCPUs (AMD EPYC).", "searches for saddles and their ends with a learned potential, and not DFT (75 atoms): 21 s on one shared H100.", "rev-vdW-DF2 force constants of an adsorbate by finite differences in our DFT code, 2 runs (75 atoms): 412 to 465 s each on 16 vCPUs (AMD EPYC)."]}